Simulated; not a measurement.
{"formula": "BaBi2O6", "space_group": "P-31m", "property": "point defect", "of": {"defect": "Bi vacancy"}, "method": {"name": "r²SCAN supercell at one k-point, searched from several starting structures in PBEsol, corrected for its size, and set against HSE06's band edges", "program": "VASP 6.6.1, with our DFT code for the band edges and the permittivity, and pydefect 0.10.1 for the correction", "known_error": "This sort of defect wasn't checked systematically, but donors' levels deeper than 0.1 eV were 0.4 eV from measured ones on average, and anion vacancies' 0.6 eV; formation energies were 0.5 eV off for Schottky and Frenkel pairs, nearly all in halides, and a like calculation of neutral oxygen vacancies was 0.8 eV off."}, "notes": ["Charges from +3 to −5 were calculated, in a supercell of 54 atoms whose images lie 9.7 Å apart. There, at one mean-value k-point, away from Γ, VASP relaxed 76 defect structures with PBEsol, and then, with r²SCAN, the best at each charge that the defect held. A relaxation stops, often at its first step in the second functional, once it is predicted to gain under 4 meV more in the first or 8 meV in the second, and that gain is counted. One that runs out of steps may have up to 50 meV left. The size correction (after Kumagai and Oba) uses a static permittivity of 8.3 to 13.0 by axis.", "Each charge's spin was chosen at a k-point that splits degenerate levels, and in PBEsol unless another came close there, so a higher one may be the true one. Only the nearest neighbours are listed, so longer bonds may be left out. In such a compound of Bi, HSE06's gap may be too wide as well as too narrow, and the levels' depths err with it. The edges' error also passes into the formation energies of charged states, and of those with a shallow or localised carrier.", "The remaining notes are on the crystal's structure and ground state.", "The gap in r²SCAN is typically 20 to 30% too narrow, by our tests."], "caution": "Some of these results are doubtful; see the notes after them.", "structure": {"cell": {"a": 5.606, "c": 5.779}, "sites": [["Ba", "1a", 0, 0, 0], ["Bi", "2d", "1/3", "2/3", 0.5], ["O", "6k", 0.3805, 0, 0.295]], "relaxed_in": "r²SCAN", "starting_structure": "a calculated one, made by putting other elements into a structure from the Materials Project or the Crystallography Open Database and relaxing it with the learned potential PET-OMat"}, "values": {"host_band_gap_eV": 2.82, "stable_charges": [3, 2, 1, 0], "transition_levels": [{"charges": "+3/+2", "above_valence_band_eV": 0.99, "below_conduction_band_eV": 1.83}, {"charges": "+2/+1", "above_valence_band_eV": 1.6, "below_conduction_band_eV": 1.22}, {"charges": "+1/0", "above_valence_band_eV": 1.94, "below_conduction_band_eV": 0.88}], "formation_energy_with_fermi_level_at_valence_band_top_eV": {"+3": -1.14, "+2": -0.15, "+1": 1.45, "0": 3.38}, "formation_energy_with_fermi_level_in_mid_gap_eV": 2.67, "growth_for_these_energies": {"chemical_potentials_from_elements_at_0_K_eV": {"Bi": -3.02}, "in_equilibrium_with": ["solid Ba₂Bi₂O₇ (structure by analogy)", "solid Bi₄O₇ from the Materials Project"]}, "unpaired_electrons": {"+3": null, "+2": null, "+1": null, "0": 1}, "capture_of_a_carrier": {"charge_before": 1, "captures": "hole", "zero_phonon_line_eV": 1.6, "relaxation_energy_eV": 1.07, "mean_phonon_energy_meV": null, "huang_rhys_factor": null, "classical_barrier_to_nonradiative_capture_eV": null, "emission_peak_if_radiative_eV": null, "emission_width_at_300_K_eV": null}}, "ground_state": {"method": "r²SCAN", "program": "our DFT code", "energy_above_hull_meV_per_atom": 0, "magnetic_order": "none"}, "notes_on_the_results": {"notes": ["Aligned by the mean electrostatic potential, HSE06's valence-band top lies 0.74 eV below r²SCAN's, and its conduction-band bottom 0.20 eV above r²SCAN's, whose gap is 1.87 eV with the supercell's settings. These values leave out spin–orbit coupling, which widens the ground state's gap by 0.03 eV. Unless it is said below, a deep level stays put while those edges move, so its depth changes by that edge's shift.", "At a charge of 0, with one unpaired electron and 89% of the atoms' spin on four O, one O atom nearby moves 1.8 Å, and then has 2 O at 1.33 to 1.40 Å, while 2 other O atoms move 0.9 to 1.5 Å, and 5 atoms have between them formed 3 O–O bonds of 1.24 to 1.40 Å. At a charge of +1, with two unpaired electrons and 72% of the atoms' spin on four O, one O atom nearby moves 1.8 Å, and then has 2 O at 1.33 to 1.40 Å, while 2 other O atoms move 0.9 to 1.7 Å, and 6 atoms have between them formed 4 O–O bonds of 1.33 to 1.42 Å. At a charge of +2, with three unpaired electrons and 77% of the atoms' spin on five O, one O atom nearby moves 3.0 Å, into the empty site, and then has 1 O at 1.27 Å, while 4 other O atoms move 1.6 to 2.9 Å, and 6 atoms have between them formed 3 O–O bonds of 1.27 to 1.33 Å. At a charge of +3, with four unpaired electrons and 79% of the atoms' spin on six O, one O atom nearby moves 3.1 Å, into the empty site, and then has 1 O at 1.23 Å, while 4 other O atoms move 1.6 to 3.0 Å, and 6 atoms have between them formed 3 O–O bonds of 1.23 to 1.28 Å.", "By these energies the crystal can't form from O₂ at 1000 K and 1 bar (−1.10 eV for O), so the growth that needs the least of that gas is taken, whether or not it is the best.", "At a charge of +1 the defect can capture a hole from the valence-band top, which frees 1.60 eV. The atoms then rearrange, by 25.5 amu^½ Å in mass-weighted distance, and give 1.07 eV to phonons, so the emission peaks at 0.53 eV. Of that relaxation, 0.30 eV is the correction for the cell's size, mostly for the ions' polarisation beyond it. The motion and its forces are only those within the cell. An atom moves by 1.5 Å or more, so that distance is too long if a like site lies nearer. By the forces that set off that motion, the phonons' mean energy is 23 meV, and so the Huang–Rhys factor is 46. That makes the band 0.37 eV wide at half its height in the cold, and 0.57 eV at 300 K. The two states' parabolas cross 0.06 eV up, which is the classical barrier to capture without light. Any error in HSE06's gap passes into these energies. One pair of parabolas doesn't describe so long a move, so the phonons' energy, the Huang–Rhys factor and the barrier can't be trusted. By these energies so much of what the capture frees goes to phonons that it would hardly give light, so its peak and width are only for information. The hole is taken from its band's edge, though by this method it first traps itself in this crystal, by 0.67 eV, which would lower the zero-phonon line by as much. In our tests in GaN, this method's emission peaks were 0.15 to 0.9 eV too low.", "At a charge of −3 or above, the vacancy's holes can bond the anions around it in many ways. So further starting structures brought those anions together, or moved one towards the empty site. The most promising new structures, if any, were also relaxed in r²SCAN, and count where it finds them clearly lower. A still lower one isn't ruled out. The spin isn't settled, since with six unpaired electrons the charge of +3 lies only about 0.08 eV higher than with four; and with one unpaired electron the charge of +2 lies only about 0.14 eV higher than with three; and with no unpaired electrons the charge of +1 lies only about 0.14 eV higher than with two.", "With the Fermi level at the valence-band top, the formation energy is 7.25 eV at a charge of −1, 10.35 eV at −2, 13.71 eV at −3, 18.26 eV at −4 and 21.78 eV at −5. By these runs those charges are never stable, and in a larger cell the defect may not keep them.", "With the Fermi level less than 0.38 eV above the valence-band top its energy is below zero, so it would form until it had pushed the Fermi level back.", "The remaining notes are on the crystal's structure and ground state.", "Learned potentials relaxed some other structures of this formula and put them higher, and DFT didn't calculate them, so one may still be lower."]}, "run_times": {"this_property": ["Our DFT code, HSE06 single point with band energies (9 atoms, 4×4×4 k-mesh, bands at 2 k-points): 25 s on 16 vCPUs (AMD EPYC).", "Our DFT code, r²SCAN single point with band energies (9 atoms, 5×5×5 k-mesh, bands at 4 k-points): 10 s on 4 vCPUs (AMD EPYC).", "Our DFT code, r²SCAN DFPT Γ-point phonons, permittivity and Born charges with their ground state (9 atoms, 5×5×5 k-mesh, further k-points of its own for the field's response): 27 s on 16 vCPUs (AMD EPYC).", "pydefect, finite-size charge corrections, 94 runs: 2 to 3 s each on 4 vCPUs, summing to 3.5 min.", "Its runs, timed or not, include those on the perfect crystal, and any on an element, but not those behind its hull of competing phases."]}}